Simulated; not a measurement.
{"formula": "RhNbO4", "space_group": "P2/c", "property": "effective masses", "method": {"name": "r²SCAN without spin–orbit coupling or phonons, as the bare bands' conductivity masses, averaged over each edge's carriers at 300 K", "program": "Our DFT code and BoltzTraP2 26.3.1", "known_error": "We have no test on the edges of a gap that may lie between d levels, whose masses depend strongly on the functional."}, "notes": ["A carrier's mass is the harmonic mean over directions.", "The distance to the next band is the least at one k-point, among the states within 0.1 eV of the edge.", "Coordinates of k are in the reciprocal axes of the conventional cell."], "caution": "Some of these results are doubtful; see the notes after them.", "structure": {"cell": {"a": 4.539, "b": 5.695, "c": 5.111, "beta": 90.96}, "sites": [["Rh", "2e", 0, 0.1445, 0.25], ["Nb", "2f", 0.5, 0.6684, 0.25], ["O", "4g", 0.2337, 0.1171, 0.9175], ["O", "4g", 0.2729, 0.3894, 0.4232]], "relaxed_in": "r²SCAN", "starting_structure": "a calculated one from the Alexandria database"}, "values": {"electron_mass_mₑ": 0.98, "electron_masses_by_direction_mₑ": {"at 2° from [10−1]": 0.76, "along b": 0.93, "at 9° from [101]": 1.5}, "electron_density_of_states_mass_mₑ": 0.98, "effective_density_of_conduction_states_at_300_K_per_cm3": 2.4e+19, "conduction_bottom_at": "Γ", "distance_to_the_next_conduction_band_eV": 0.16, "hole_mass_mₑ": 1.7, "hole_masses_by_direction_mₑ": {"at 21° from [101]": 0.87, "along b": 1.9, "at 14° from [10−1]": 8.4}, "hole_density_of_states_mass_mₑ": 2.5, "effective_density_of_valence_states_at_300_K_per_cm3": 9.8e+19, "valence_top_at": "zone-boundary point k = (0.5, 0.5, 0)", "distance_to_the_next_valence_band_eV": 0.36}, "ground_state": {"method": "r²SCAN", "program": "our DFT code", "energy_above_hull_meV_per_atom": 32, "magnetic_order": "none"}, "repeats": [{"of": "a calculation of effective masses", "report": ["Carrier masses, on the structure that our DFT code relaxed, by BoltzTraP2 on VASP's bands in r²SCAN without spin–orbit coupling, whose gap is 0.75 eV. They are averaged over the carriers in all of a band edge's valleys at 300 K, with one relaxation time. Below, k is in the reciprocal axes of the conventional cell.", "Electrons, whose edge lies at Γ: 0.76 mₑ at 2° from [10−1], 0.92 along b and 1.49 at 9° from [101], with a harmonic mean of 0.98. Their density-of-states mass, with all bands and valleys, is 0.97 mₑ. At the edge's own wavevector, the next band lies 0.27 eV higher. Among the states within 0.1 eV of the edge, that vertical distance falls to about 0.17 eV.", "Holes, whose edge lies at the zone-boundary point k = (0.5, 0.5, 0): 0.87 mₑ at 21° from [101], 1.89 along b and 8.48 at 14° from [10−1], with a harmonic mean of 1.67. Their density-of-states mass, with all bands and valleys, is 2.51 mₑ. At the edge's own wavevector, the next band lies 0.65 eV lower. Among the states within 0.1 eV of the edge, that vertical distance falls to about 0.36 eV.", "Each run chooses its own uniform k-mesh, which here has 384 points, so part of any difference from another run may be the mesh's."], "run_times": {"this_calculation": ["BoltzTraP2, band interpolation and Boltzmann transport (12 atoms, 4 bands, 655 irreducible k-points): 9 s on 4 vCPUs (AMD EPYC)."]}}], "notes_on_the_results": {"notes": ["The gap of these bands, 0.76 eV, is well under HSE06's with spin–orbit coupling, 1.96, but HSE06 can overstate the gaps of such compounds, so either may be the nearer.", "The remaining notes are on the crystal's structure and ground state.", "The crystal lies 32 meV per atom above another structure of this formula, one from our own calculations in space group P-42_1m.", "In our tests on compounds of Rh, Ir, Pd, Pt or Au with oxygen or a halogen, so narrow a gap in r²SCAN was typically 45 to 65% narrower than HSE06's, which may itself be too wide."]}, "run_times": {"this_property": ["Our DFT code, r²SCAN single point with band energies, 5 runs (12 atoms, 160 k-points): from 10 s (bands at 126 k-points) to 18 s (bands at 301 k-points) on 16 vCPUs (Intel Xeon), summing to 65 s.", "BoltzTraP2, band interpolation and Boltzmann transport (12 atoms, 4 bands, 652 irreducible k-points): 9 s on 4 vCPUs (AMD EPYC).", "Together these used 18 vCPU-minutes."]}}